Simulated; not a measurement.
{"formula": "Sr3BiAlO6", "space_group": "P2_1/c", "property": "effective masses", "method": {"name": "r²SCAN without spin–orbit coupling or phonons, as the bare bands' conductivity masses, averaged over each edge's carriers at 300 K", "program": "The DFT code and BoltzTraP2 26.3.1", "known_error": "Without spin–orbit coupling, masses in compounds of Tl, Pb, Bi, Po or At can be far off, and in our tests on two lead chalcogenides were about four times the measured ones or more."}, "notes": ["A carrier's mass is the harmonic mean over directions.", "The distance to the next band is the least at one k-point, among the states within 0.1 eV of the edge.", "Spin–orbit coupling on its heavy atoms can change the masses markedly.", "Values are capped at 50 mₑ. A heavier mass is only rough, and the interpolation's noise can make it far too light.", "Coordinates of k are in the reciprocal axes of the conventional cell.", "The remaining notes are on the crystal's structure and ground state.", "With spin–orbit coupling a gap in r²SCAN is usually too narrow, so it needn't be nearer the real one than the gap without."], "caution": "The crystal's structure or ground state is in some doubt; see the notes after the results.", "values": {"electron_mass_mₑ": 1.1, "electron_masses_by_direction_mₑ": {"at 3° from a": 0.41, "at 3° from the normal to the ab plane": 3.2, "along b": "over 50"}, "electron_density_of_states_mass_mₑ": 3.3, "effective_density_of_conduction_states_at_300_K_per_cm3": 1.5e+20, "conduction_bottom_at": "near k = (0.48, 0.19, −0.03)", "distance_to_the_next_conduction_band_eV": 0.0, "hole_mass_mₑ": 1.3, "hole_masses_by_direction_mₑ": {"at 7° from a": 0.83, "at 7° from the normal to the ab plane": 0.89, "along b": "over 50"}, "hole_density_of_states_mass_mₑ": 2.1, "effective_density_of_valence_states_at_300_K_per_cm3": 7.6e+19, "valence_top_at": "Γ", "distance_to_the_next_valence_band_eV": 0.0}, "structure": {"cell": {"a": 5.231, "b": 23.745, "c": 7.386, "beta": 134.68}, "sites": [["Sr", "4e", 0.2296, 0.1741, 0.2257], ["Sr", "4e", 0.2335, 0.1748, 0.7282], ["Sr", "4e", 0.2569, 0.5589, 0.2618], ["Bi", "4e", 0.2587, 0.5591, 0.7483], ["Al", "4e", 0.2685, 0.7397, 0.2721], ["O", "4e", 0.1585, 0.0628, 0.1522], ["O", "4e", 0.2309, 0.2496, 0.9775], ["O", "4e", 0.2662, 0.6605, 0.2693], ["O", "4e", 0.2687, 0.7497, 0.5223], ["O", "4e", 0.2804, 0.6464, 0.782], ["O", "4e", 0.3229, 0.0519, 0.7415]], "relaxed_in": "r²SCAN", "starting_structure": "a guess, made by putting other elements into another crystal's structure, and relaxing or resizing it with learned potentials"}, "ground_state": {"method": "r²SCAN", "program": "dft", "energy_above_hull_meV_per_atom": 0, "magnetic_order": "none"}, "notes_on_the_results": {"notes": ["Electrons, whose edge lies at a point near k = (0.48, 0.19, −0.03): 0.41 mₑ at 3° from a, 3.19 at 3° from the normal to the ab plane and 3000 along b, with a harmonic mean of 1.09. Their density-of-states mass, with all bands and valleys, is 3.29 mₑ. Two bands meet at the edge, to within 5 meV.", "Holes, whose edge lies at Γ: 0.83 mₑ at 7° from a, 0.89 at 7° from the normal to the ab plane and over 59000 along b, with a harmonic mean of 1.29. Their density-of-states mass, with all bands and valleys, is 2.10 mₑ. Two bands meet at the edge, to within 5 meV.", "The remaining notes are on the crystal's structure and ground state.", "The ground state's band edges weren't searched for again with spin–orbit coupling, so its gap with that may be too wide.", "Without spin–orbit coupling, a wide gap in r²SCAN of an oxide of Bi is typically within about 10% of the measured edge of absorption."]}, "run_times": {"this_property": ["r²SCAN single point with band energies, 7 runs (44 atoms, 18 k-points): from 15 s (bands at 2 k-points) to 2.0 min (bands at 259 k-points) on 16 vCPUs (AMD EPYC), summing to 8.1 min.", "BoltzTraP2, band interpolation and Boltzmann transport (44 atoms, 8 bands, 698 irreducible k-points): 13 s on 4 vCPUs (AMD EPYC).", "Together these used 2.2 vCPU-hours."]}}